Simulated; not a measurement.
{"formula": "CaMnOS", "space_group": "P6_3mc", "property": "magnetic ground state among collinear orders", "method": {"name": "r²SCAN", "program": "dft", "known_error": "On insulators without a U in our tests, it told rightly whether a magnet has a net moment or is an antiferromagnet in 124 of 135, missed measured ordered moments by 0.4 μB on average, and gave an order to 9 of 22 that really have none. Its competing phases and elements may have used any of our builds. Put on one zero, their energies agreed within 0.13 meV per atom in nine of ten, but about one magnetic run in fifty ended in another state."}, "notes": ["The moments are spins alone, and a site's is that within a sphere whose radius is about 0.4 of its atom's shortest bond."], "caution": "Some of these results are doubtful; see the notes after them.", "values": {"magnetic_order": "antiferromagnetic", "kind_of_order_is_decided_in_this_method": true, "net_moment_μB_per_formula_unit": 0.0, "site_moments_μB": {"Mn": [3.67, -3.67], "O": [0.09, -0.09]}, "list_of_orders": [{"order": "the ground state's order (spins opposed in 2/3 of the Mn–Mn pairs at 3.79 Å, none at 5.82 Å and 1/3 at 6.56 Å)", "energy_meV_per_magnetic_atom": -119}, {"order": "spins opposed in 2/3 of the Mn–Mn pairs at 3.79 Å, half at 5.82 Å and 1/3 at 6.56 Å", "energy_meV_per_magnetic_atom": -119}, {"order": "spins opposed in 2/3 of the Mn–Mn pairs at 3.79 Å, all at 5.82 Å and 1/3 at 6.56 Å", "energy_meV_per_magnetic_atom": -119}, {"order": "spins opposed in 2/3 of the Mn–Mn pairs at 3.79 Å, none at 5.82 Å and 2/3 at 6.56 Å", "energy_meV_per_magnetic_atom": -116}, {"order": "parallel spins", "energy_meV_per_magnetic_atom": 0}]}, "structure": {"cell": {"a": 3.767, "c": 11.571}, "sites": [["Ca", "2b", "1/3", "2/3", 0], ["Mn", "2a", 0, 0, 0.2322], ["O", "2a", 0, 0, 0.0656], ["S", "2b", "1/3", "2/3", 0.3215]], "relaxed_in": "r²SCAN", "starting_structure": "a calculated one from the Open Quantum Materials Database"}, "ground_state": {"method": "r²SCAN", "program": "dft", "energy_above_hull_meV_per_atom": 0}, "notes_on_the_results": {"notes": ["By their coarse meshes of k-points, the list's energies can be several meV off.", "Spins are opposed in 2/3 of the Mn–Mn pairs at 3.77 Å. The spins form (110) layers 1.9 Å apart, two up and two down.", "This is the lowest state found from nine collinear starts. The list's distances and energies, per Mn, are from rougher runs with fewer k-points, on the structure relaxed from parallel spins. With the two compared states relaxed and with the full k-points, this state lies 132 meV per Mn below parallel spins. The list leaves out further states, from −116 up.", "By our own fit to the orders' energies, the Mn–Mn pairs at 3.79 Å favour opposed spins, yet this order has 1/3 of them parallel. So a non-collinear order, which this search leaves out, is likely to be lower.", "In its magnetic order, a distortion shifts atoms by up to 0.03 Å, which is averaged out in the structure that is given.", "Without a U, the gap in r²SCAN of a compound with moments on an open d shell can be several times too narrow."]}}